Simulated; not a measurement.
{"formula": "Sr2VMoO6", "space_group": "Fmm2", "property": "refractive index and optical absorption", "method": {"name": "r²SCAN+U by independent particles, moved to HSE06's gap, without excitons, local fields, phonons or spin–orbit coupling", "program": "our DFT code", "known_error": "We have no test on magnets, and in our tests on 54 other crystals with direct gaps over 1.2 eV, it missed the refractive index measured below the gap by 3% on average."}, "notes": ["Those differ slightly, which adds to the error of any difference between the runs, and can by itself fail a check.", "In a magnet one shift for all transitions is crude, and those within an ion's own shell, which colour many such crystals, are missing.", "The onsets share the error of HSE06's gap. In our tests on 44 magnetic insulators of 3d metals, HSE06 missed the measured gap, mostly an edge of absorption, by 0.7 eV on average, and was usually too wide.", "The remaining notes are on the crystal's structure and ground state.", "In r²SCAN+U, our DFT code puts Mo₂O₃, of which our lists have no measured sample, 0.2 eV per Mo below a mixture of Mo and MoO₂, with the metal at its fitted energy. VASP, whose U acts on other orbitals, puts it 0.1 eV above. So the energy of a reaction in which trivalent Mo changes its valence is unsure by a few tenths of an eV per Mo, which can bear on the energy above the hull.", "The gap in r²SCAN+U may be too narrow, but a U on Mo or W can also open a gap in a crystal that is really a metal.", "r²SCAN+U can choose the wrong magnetic order, or give one to a crystal that really has none."], "caution": "Some of these results are doubtful; see the notes after them.", "values": {"refractive_index_at_long_wavelengths": 2.85, "electronic_permittivity": 8.14, "refractive_index_at_589_nm": 3.02, "refractive_index_at_589_nm_by_polarisation": {"along a": 3.21, "along b": 2.87, "along c": 3.42}, "birefringence_at_long_wavelengths": 0.282, "birefringence_at_589_nm": 0.556, "abbe_number": null, "onset_of_direct_absorption_at_1_per_μm_eV": 1.45, "onset_above_band_gap_eV": 0.35, "onset_of_direct_absorption_at_10_per_μm_eV": 1.51, "direct_absorption_at_589_nm_per_μm": 54, "efficiency_of_an_ideal_solar_cell_0.5_μm_thick_by_direct_absorption_percent": 23.4}, "structure": {"cell": {"a": 7.863, "b": 7.872, "c": 15.805}, "sites": [["Sr", "8b", 0.25, 0.25, 0], ["Sr", "8b", 0.25, 0.25, 0.2316], ["V", "4a", 0, 0, 0.1153], ["V", "4a", 0, 0, 0.6158], ["Mo", "4a", 0, 0, 0.3657], ["Mo", "4a", 0, 0, 0.8658], ["O", "4a", 0, 0, 0.2399], ["O", "4a", 0, 0, 0.4915], ["O", "4a", 0, 0, 0.7402], ["O", "4a", 0, 0, 0.9917], ["O", "8c", 0, 0.2487, 0.1156], ["O", "8c", 0, 0.249, 0.3659], ["O", "8d", 0.2388, 0, 0.6161], ["O", "8d", 0.2415, 0, 0.8655]], "relaxed_in": "r²SCAN+U (U = 1 eV on V and 2.7 eV on Mo)", "starting_structure": "a calculated one from the Materials Project"}, "ground_state": {"method": "r²SCAN+U", "program": "our DFT code", "energy_above_hull_meV_per_atom": 16, "magnetic_order": "antiferromagnetic"}, "notes_on_the_results": {"notes": ["Every transition is moved up by 0.55 eV, which makes the least direct gap 1.34 eV, as in HSE06. The band gap in HSE06 is 1.11 eV, and without phonons nothing is absorbed between the two.", "The transition across r²SCAN+U's least direct gap is forbidden or nearly so: its Kane energy 2|p|²/m is under 0.01 eV. The first transition at that point whose mean Kane energy is 1 eV or more lies 0.61 eV higher.", "Some polarisation reaches 1 per μm at 1.43 eV, and at 1.55 eV all of them do, a spread of 0.13 eV. By axis, it is first reached at 1.55 eV along a, 1.43 eV along b and 1.47 eV along c.", "Up to 8 eV, the mean ε₂, smoothed by 0.1 eV, has peaks of 9.1 at 1.6 eV, 11 at 2.1 eV and 4.5 at 6.0 eV.", "Light of 589 nm lies above the direct gap, so the index there is the real part of a complex one, which we haven't tested and which can change fast with the wavelength. The mean index doesn't rise from 656 nm to 486, where it is 3.36 and 2.27, so it has no Abbe number.", "Sunlight (AM1.5G) offers 44.1 mA/cm² above the band gap of 1.11 eV, of which a film 500 nm thick on a mirror, with no reflection at its front, absorbs 31.5 by direct transitions. With only the radiative loss of a perfect absorber with that gap, a film's efficiency would be 23.4%.", "HSE06 can hold up moments and open a false gap in a compound of a 4d or 5d metal that is really a metal, as many ruthenates and molybdates are.", "The remaining notes are on the crystal's structure and ground state.", "Another structure of this formula, one built by analogy with a form of Sr₂MnMoO₆, in space group I4/m, lies 8 meV per atom below the crystal.", "The lowest calculated mixture of competing phases rests on the fitted energy of Mo, with which that metal's compounds are usually off by 0.1 eV for each of its atoms, and seldom by over 0.3. Alloys and other metal-rich compounds of Mo are left out in r²SCAN+U, and one of them might lower the mixture."]}, "run_times": {"this_property": ["Our DFT code, HSE06 single point with band energies (40 atoms, 3×3×3 k-mesh, bands at 5 k-points, spin-polarised): 5.0 min on 32 vCPUs (Intel Xeon).", "Our DFT code, PBEsol+U single point, 2 runs (40 atoms, 6 k-points, spin-polarised): 15 to 19 s each on 4 vCPUs (AMD EPYC 9R45).", "Our DFT code, PBEsol+U search for the lowest filling of the orbitals (40 atoms, 6 k-points, spin-polarised, light settings): 9.3 min on 4 vCPUs (Intel Xeon 6975P-C).", "Our DFT code, HSE06 single point with band energies (40 atoms, 3×3×3 k-mesh, bands at 5 k-points, spin-polarised): 5.7 min on 32 vCPUs (AMD EPYC).", "Our DFT code, r²SCAN+U single point with independent-particle optics (40 atoms, 96 k-points, 48-point k-mesh for the optics, 356 bands, k·p interpolation between the k-points, spin-polarised): 3.8 min on 16 vCPUs (AMD EPYC).", "Our DFT code, r²SCAN+U single point with independent-particle optics (40 atoms, 96 k-points, 1 k-point for the optics, 130 empty bands, spin-polarised): 2.0 min on 16 vCPUs (AMD EPYC).", "Together these used 7.9 vCPU-hours."]}}